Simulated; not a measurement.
{"formula": "Ba4SnF10", "space_group": "I4/m", "property": "dielectric response", "method": {"name": "r²SCAN perturbation theory, at 0 K", "program": "dft", "known_error": "In our tests against measurements, in r²SCAN, electronic permittivities of main-group and closed-shell compounds were typically 4% too high (65 crystals)."}, "notes": ["The indices and the reflectance, at normal incidence, hold well below the gap and above the vibrations, and the polarisability is by Clausius and Mossotti's relation. A single permittivity is a mean over directions, and the single index and the reflectance follow from the mean electronic permittivity. The principal indices are listed lowest first, and the birefringence is their spread.", "Tensors have x along a and y in the plane of a and b, and a Born tensor is that of the atom at its site's listed position, with a row for each direction of the field. An element's sites are numbered in the structure's order.", "The listed frequencies are harmonic, at Γ and transverse, with each degenerate set given once, and a negative one is imaginary. Stability away from Γ wasn't calculated.", "The values leave out spin–orbit coupling.", "The remaining notes are on the crystal's structure and ground state.", "The gap of a halide in r²SCAN is typically 25 to 35% too narrow, by our tests."], "structure": {"cell": {"a": 9.671, "c": 6.123}, "sites": [["Ba", "8h", 0.2023, 0.3993, 0], ["Sn", "2a", 0, 0, 0], ["F", "4d", 0, 0.5, 0.25], ["F", "16i", 0.097, 0.1936, 0.2411]], "relaxed_in": "r²SCAN", "starting_structure": "a calculated one from the Alexandria database"}, "values": {"static_permittivity": null, "electronic_permittivity": 2.5, "ionic_permittivity": null, "refractive_index": 1.58, "principal_refractive_indices": [1.58, 1.58, 1.582], "birefringence": 0.002, "reflectance_below_the_gap": 0.051, "electronic_polarisability_Å3_per_formula_unit": 22.8, "static_permittivity_tensor": null, "electronic_permittivity_tensor": [[2.5, 0, 0], [0, 2.5, 0], [0, 0, 2.5]], "born_charges_e": [{"site": "Ba", "mean": 2.65, "tensor": [[2.73, 0.14, 0], [0.14, 2.57, 0], [0, 0, 2.65]]}, {"site": "Sn", "mean": 3.19, "tensor": [[3.18, 0, 0], [0, 3.18, 0], [0, 0, 3.22]]}, {"site": "F1", "mean": -1.33, "tensor": [[-1.34, -0.02, 0], [0.02, -1.34, 0], [0, 0, -1.29]]}, {"site": "F2", "mean": -1.39, "tensor": [[-1.28, -0.18, -0.12], [-0.19, -1.5, -0.25], [-0.15, -0.26, -1.4]]}], "infrared_active_frequencies_cm-1": [-89, -64, 106, 125, 145, 171, 185, 203, 208, 233, 309], "permittivity_that_each_adds": null, "other_optical_frequencies_cm-1": [88, 88, 97, 108, 118, 137, 139, 141, 168, 175, 180, 201, 211, 231, 243, 244, 252, 253, 306, 306], "highest_polar_longitudinal_frequency_cm-1": 341}, "ground_state": {"method": "r²SCAN", "program": "dft", "energy_above_hull_meV_per_atom": 53, "magnetic_order": "none"}, "notes_on_the_results": {"notes": ["The static permittivity is too unsure to count as a result. A vibration at Γ is imaginary, at 89i cm⁻¹, so in r²SCAN the crystal would distort, unless zero-point motion or heat holds it. The ions' response holds only at a minimum. Moving the atoms along the vibration at 89i cm⁻¹ would lower the space group to I4. From the electrons and the real vibrations alone, the static permittivity would be 7.98 in the plane of a and b and 6.80 along c, with a mean of 7.59. That leaves out a polar vibration that came out imaginary or at zero, so a real crystal's value may be far higher for a field along that vibration's dipole.", "The lowest optical vibration's kinetic energy is 68% F and 32% Sn, and the highest one's 98% F.", "By site, the lowest vibration's kinetic energy is 67% F2 and 32% Sn.", "The structure's symmetry forbids piezoelectricity."]}, "run_times": {"this_property": ["r²SCAN DFPT Γ-point phonons, permittivity and Born charges with their ground state (15 atoms, 32 k-points, further k-points of its own for the field's response): 21 s on 16 vCPUs (AMD EPYC)."]}}